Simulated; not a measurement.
{"material": "amorphous Si₅₈Mg₄₂ oxide", "nominal_atomic_percent": {"Mg": 16.28, "O": 61.24, "Si": 22.48}, "how_its_cells_were_made": "The learned potential PET-MAD-S 1.6 cooled 6 melts of about 98 atoms (starting temperature 3600 to 4200 K) at 78 to 93 K/ps, with its pressure corrected to DFT's, to 45% of their starting temperature, and then to 300 K in a few ps. VASP, in r²SCAN+rVV10 without spin, then relaxed each glass's atoms and volume at 0 K. Springs kept the hot anions from pairing. So fast a quench leaves more disorder than a real glass has, and the composition may really crystallise or unmix.", "cells": 6, "density": {"method": "The volume that VASP's r²SCAN+rVV10 gave after the learned potential's quench.", "known_error": "It was 4% from the measured density (root mean square) in 45 oxide glasses and dense films.", "g_per_cm3": 2.69}, "thermal_conductivity": {"method": "Calculated by the harmonic theory of Allen and Feldman, in r²SCAN+rVV10 without spin, by our plane-wave PAW DFT code. That relaxed each cell's atoms again at its volume, to 0.003 eV/Å, and found its force constants by perturbation theory, at 500 eV and Γ. They were interpolated to 4×4×4 wavevectors, with the long-ranged forces of the Born charges. A mode's diffusivity sums its couplings to the others by the heat flux, and we gave that sum's delta function a Gaussian's standard deviation of 1.4 to 1.5 meV, which is four spacings of the lower half of the modes. The modes have Bose–Einstein statistics, and the structure is frozen at every temperature. Anharmonicity, the long free paths of sound waves, any electrons' heat and a film's interfaces are left out.", "known_error": "It usually reads low, and it failed its check on films. For about 55 bulk oxide glasses at room temperature, it gave a median 0.8 of the measured value, and 0.65 to 1.1 for eight in ten. About a quarter of those were measured as diffusivities, which we multiplied by our own heat capacities. For 19 oxide and nitride films the median was 0.8 too, but that range was 0.5 to 1.6, and it predicted the changes between one laboratory's films no better than assuming none. In–Zn and In–Ga–Zn oxides read 0.45 to 0.75, and no oxide of Hf or Zr could be checked. Other temperatures are nearly unchecked, and the cold values can be much lower still, as Si₃N₄'s was at 100 K.", "numerical_tests": "In tests on three to fourteen oxide cells each, other k-points, a higher cutoff or HSE06 moved the value at 300 K by under 2%. Twice the atoms moved Al₂O₃'s by 2%, and SiO₂'s by −1 ± 8%. VASP's force constants, with our own sum, agreed within 3% in two cells.", "at_300_k_w_per_m_k": 1.06, "its_standard_error_over_the_cells": 0.03, "by_cell_at_300_k_w_per_m_k": {"1": 1.09, "2": 0.933, "3": 1.08, "4": 1.1, "5": 1.07, "6": 1.11}, "thermal_diffusivity_at_300_k_mm2_per_s": 0.498, "by_temperature_w_per_m_k": {"100 K": 0.503, "150 K": 0.728, "200 K": 0.881, "250 K": 0.988, "300 K": 1.06, "400 K": 1.16, "500 K": 1.22, "600 K": 1.26}}, "minimum_thermal_conductivity": {"method": "Cahill and Pohl's formula, for comparison, with the speeds of sound from Voigt's averages of VASP's r²SCAN+rVV10 elastic constants. For those a learned potential proposed how the ions follow a strain.", "known_error": "For about 75 oxides and nitrides, the value at 300 K was a median 1.0 times the measured one, and 0.7 to 1.6 for eight in ten. Such cells' Young's moduli average about a fifth under the measured ones, so the speeds are probably a tenth low.", "longitudinal_and_transverse_speeds_km_per_s": [6.59, 3.67], "at_300_k_w_per_m_k": 1.2, "at_high_temperature_w_per_m_k": 1.4}, "thermodynamics": {"method": "Our harmonic sums over the same r²SCAN+rVV10 modes of our DFT code, at constant volume.", "known_error": "They weren't checked against measurements. They leave out anharmonicity, expansion, the glass transition and the configurational entropy.", "heat_capacity_j_per_g_k": {"100 K": 0.273, "150 K": 0.445, "200 K": 0.588, "250 K": 0.702, "300 K": 0.793, "400 K": 0.927, "500 K": 1.01, "600 K": 1.07}, "vibrational_entropy_at_300_k_j_per_k_and_mole_of_atoms": 14.7, "zero_point_energy_mev_per_atom": 93.9}, "vibrations": {"method": "Our sums over the same harmonic r²SCAN+rVV10 modes and Allen–Feldman diffusivities of our DFT code, with the cells pooled. A participation ratio is 1 where all atoms share a mode's energy equally.", "known_error": "They weren't checked against measurements. In four cells of various glasses, VASP's wavenumbers agreed within about 5 cm⁻¹ (root mean square). So small a cell describes the lowest band poorly, and overstates a localised mode's participation ratio.", "columns": ["per cent of the modes", "their mean diffusivity in mm²/s", "per cent of the conductivity at 300 K", "their mean participation ratio at Γ", "per cent of the infrared intensity at Γ, by the Born charges of every cell"], "by_wavenumber_per_cm": {"0 to 100": [4.4, 0.98, 13.5, 0.44, 0.4], "100 to 200": [12.8, 0.725, 28.0, 0.5, 1.7], "200 to 300": [14.6, 0.561, 22.8, 0.45, 3.9], "300 to 400": [14.2, 0.455, 16.2, 0.46, 7.5], "400 to 500": [13.1, 0.363, 10.4, 0.45, 11.5], "500 to 600": [9.9, 0.276, 5.0, 0.36, 9.0], "600 to 700": [4.7, 0.172, 1.2, 0.26, 4.1], "700 to 800": [4.5, 0.151, 0.8, 0.21, 4.7], "800 to 900": [3.4, 0.07, 0.2, 0.1, 7.7], "900 to 1000": [6.7, 0.133, 0.6, 0.15, 19.2], "1000 to 1100": [7.1, 0.208, 0.8, 0.18, 20.6], "1100 to 1200": [4.0, 0.247, 0.4, 0.12, 8.8], "1200 to 1300": [0.4, 0.101, 0.0, 0.03, 0.8]}}, "dielectric_response": {"method": "Perturbation theory in r²SCAN+rVV10 by our DFT code, on a shifted 2×2×2 mesh, with the ions' part from the harmonic modes at Γ. One soft mode can dominate that part in a cell, so these are medians over every cell.", "known_error": "These weren't themselves checked against measurements. In 356 oxide cells both constants were a median 2% above those of a method in VASP, whose static constant erred by about 25% against measured oxides. That one was 1.6 to 1.8 times too high for five of nine films with much La or Zr, and only 0.4 to 0.6 of the four highest measured constants, those of Nb₂O₅, SrTa₂O₆, LaLuO₃ and a bismuth borate.", "electronic_dielectric_constant": 2.5, "static_dielectric_constant": 6.56, "mean_born_charges_e": {"Mg": 2.03, "O": -1.68, "Si": 3.11}}, "run_times": ["r²SCAN+rVV10 relaxation, perturbation theory with a field and Allen–Feldman sums in our DFT code, 6 runs (98 to 101 atoms): 342 to 435 s each on 16 vCPUs (AMD EPYC)."]}